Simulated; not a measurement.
{"title": "an adsorbed RhCl₂ taking Cl from the terrace, and leaving as RhCl₃, on Rh(111) with 4 Cl on the cell's terrace", "sort": "a metal adatom's uptake of a ligand, and its desorption", "process": "chemical etching, by neutral molecules or atoms in a vacuum, with no ions, light or solvent", "equation": "*RhCl₂ + *Cl → RhCl₃(g)", "notation": "A star marks an atom or group that is bound to the metal, and (g) one molecule in the gas. The adatom is written with every ligand that touches it, whether or not that also touches the terrace.", "surface": "Rh(111), with one Rh adatom as *RhCl₂, and 4 further Cl on the terrace in each cell (4.0 per nm²). A learned potential relaxed 240 arrangements, and DFT 3 of the lowest that have just those ligands on the adatom, a further Cl near it and a whole terrace. The lowest that kept those ligands and the terrace in DFT is used, and another form may be lower.", "series": [{"series": "A metal's adatom takes a ligand from the terrace and desorbs (the element that it takes: Cl; the atoms of that element that it already has: 2; its other ligands, which are O atoms: 0; the atoms of that element on the cell's terrace: 4)", "what_changes": "the metal and its face", "here": "Rh on Rh(111)"}, {"series": "A metal's adatom takes a ligand from the terrace and desorbs (the metal and its face: Rh on Rh(111); the atoms of that element that it already has: 2; its other ligands, which are O atoms: 0; the atoms of that element on the cell's terrace: 4)", "what_changes": "the element that it takes", "here": "Cl"}, {"series": "A metal's adatom takes a ligand from the terrace and desorbs (the metal and its face: Rh on Rh(111); the element that it takes: Cl; its other ligands, which are O atoms: 0; the atoms of that element on the cell's terrace: 4)", "what_changes": "the atoms of that element that it already has", "here": 2}, {"series": "A metal's adatom takes a ligand from the terrace and desorbs (the metal and its face: Rh on Rh(111); the element that it takes: Cl; the atoms of that element that it already has: 2; its other ligands, which are O atoms: 0)", "what_changes": "the atoms of that element on the cell's terrace", "here": 4}], "method": {"slab": "The slab was cut from the bulk crystal, with 4 atomic layers. The lowest 2 are held at the bulk's places. For this record DFT relaxed all but the 32 held atoms of the slab's 71 (Rh₆₅Cl₆), in a periodic cell of 10.71 by 10.71 Å at 120° (0.99 nm²) that is 22.5 Å high.", "dft": "Plane-wave PAW DFT, with a cutoff of 510 eV (around which the plane waves fade out), a 3×3 mesh of k-points centred on Γ, Gaussian smearing of 0.2 eV and a dipole correction. Each gas is one molecule in a box, at the same cutoff. Structures were converged on r²SCAN+rVV10's own forces, to 0.03 eV/Å unless a doubt says otherwise, by our optimiser, in which a learned potential only chooses the next point. Each energy is then a single point with a search for lower electronic states, magnetic ones included. That search keeps the metal's magnetic order.", "search": "Paths were searched with the potential PET-MAD (PET-MAD-S 1.6, learned from r²SCAN without spin), with D3(BJ) added. From 2 choices of reacting atoms it relaxed 443 poses with the bonds half made, tried to climb from 27 of them to saddles, and drove the bonds from 40 other starts, and found 46 paths, repeats included. The choices were of these sorts: with Cl pulled along the terrace; with Cl pulled off the terrace. 4 of the lowest paths were then tried in DFT. Each saddle has a negative curvature in DFT, and was followed down on both sides. A lower path, or another reaction altogether, may exist. Beside those counts, a second search from 50 new starts, with another learned potential, offered DFT one further path. The path from those searches leaves out a move of over 1 Å on the terrace. So a learned potential tried 231 hops, turns and uptakes, in search of a whole route, with any minima that the terrace's symmetry or an exchange of like atoms relates taken as one. DFT sized 1 route, by a few steps of relaxation at new minima, and across the proposed modes of new saddles. The record gives the best that DFT then followed, with each saddle converged and followed down on both sides. Not every saddle's vibrations were calculated, and at those without, only a few directions were tested for a second negative curvature.", "zero_point_terms": "They are harmonic, from the vibrations of 8 atoms at and around the reacting bonds, with all the others held.", "warnings": "The optimiser's points go through the program's interface for dynamics, which can warn of a trajectory's energy whenever the search jumps to an unrelated structure. A real change of electronic state at a given structure shows against its single point, and is then listed as a doubt."}, "known_errors": ["This sort of step hasn't been checked against measurements. In a related check of 14 measured bonds of H, O, Cl and I atoms to metals, r²SCAN+rVV10 overbound by a mean 12% (28% in the four with a halogen), where RPBE erred by 5%.", "In 25 such steps whose site and path were searched again, from other seeds and harder, the barrier moved by a mean 0.09 eV (16%). It fell by 0.1 to 0.2 eV in four, and rose by 0.1 to 0.5 eV in six. ", "Energies are electronic ones, extrapolated to no smearing, with no zero-point, thermal or entropy terms and no spin–orbit coupling. They hold for this slab and coverage, and the slab's size wasn't varied for this case.", "The adatom stands for one that a step edge, an ion or earlier etching has supplied, and the cost of making it isn't included. Real metals often etch through a thicker reacted layer, or as dimers and trimers, which weren't calculated."], "doubts": ["The leaving molecule has an open shell, for which semilocal DFT without spin–orbit coupling is less sure. That bears only on the energies to the gas.", "Some of these results are doubtful; see the notes after them."], "reacting_bonds": {"mechanism_searched": "The adatom binds one more Cl, which may also stay bound to the terrace. The path ends at the adsorbed RhCl₃, if that has a minimum, and the desorption is then given only as an energy.", "bonds_to_form": ["Rh65–Cl68"], "bonds_free_to_break_or_stay": ["Rh49–Cl68", "Rh52–Cl68", "Rh64–Cl68"]}, "outcome": "4 saddles were found on the path. The step's largest rise is from the surface before the step to the products apart. At the path's end the new ligand is on 1 terrace atom.", "values": [{"quantity": "barrier", "definition": "The energy of saddle 4 less that of the surface before the step. It's the path's largest rise from a minimum to a later saddle.", "eV": {"r²SCAN+rVV10": 0.2, "rev-vdW-DF2": 0.15, "RPBE": 0.22}, "agreement": "The slab's 2 methods with dispersion span 0.05 eV, or 25% of r²SCAN+rVV10's value.", "zero_point_term_to_add_eV": {"r²SCAN+rVV10": -0.01}}, {"quantity": "reverse barrier", "definition": "The energy of saddle 4 less that of the path's end. It's the largest such rise on the way back from the path's end, from a minimum that has the new bond, and before any clearly lower one that lacks it.", "eV": {"r²SCAN+rVV10": 0.19, "rev-vdW-DF2": 0.18, "RPBE": 0.23}, "agreement": "The slab's 2 methods with dispersion span 0.01 eV, or 5% of r²SCAN+rVV10's value.", "zero_point_term_to_add_eV": {"r²SCAN+rVV10": 0.0}}, {"quantity": "largest rise", "definition": "Each method's own largest rise from one state to a later one, between the reactants and the products, among the states that it calculated. In r²SCAN+rVV10 it's from the surface before the step to the products apart.", "eV": {"r²SCAN+rVV10": 5.16, "rev-vdW-DF2": 4.84, "RPBE": 2.77}, "agreement": "The slab's 2 methods with dispersion span 0.32 eV, or 6% of r²SCAN+rVV10's value.", "zero_point_term_to_add_eV": {"r²SCAN+rVV10": -0.03}}, {"quantity": "reaction energy", "definition": "The energy of the products apart less that of the surface before the step. It's negative where the step releases energy. The surface after is the lowest of 3 relaxed forms.", "eV": {"r²SCAN+rVV10": 5.16, "rev-vdW-DF2": 4.81, "RPBE": 2.76}, "agreement": "The slab's 2 methods with dispersion agree on the sign, and span 0.35 eV, or 7% of r²SCAN+rVV10's value. RPBE, without dispersion, has the same sign as r²SCAN+rVV10.", "zero_point_term_to_add_eV": {"r²SCAN+rVV10": -0.03}}, {"quantity": "reaction energy before anything leaves", "definition": "The energy of the path's end less that of the surface before the step. The path's end may not be the adsorbed product's lowest form.", "eV": {"r²SCAN+rVV10": 0.0, "rev-vdW-DF2": -0.03, "RPBE": -0.01}, "agreement": "The slab's 2 methods with dispersion span 0.03 eV.", "zero_point_term_to_add_eV": {"r²SCAN+rVV10": -0.01}}, {"quantity": "desorption energy of what leaves", "definition": "The energy of the products apart less that of the path's end. It includes the surface's relaxation afterwards, and no barrier to it was searched for. The path's end may not be the adsorbed product's lowest form.", "eV": {"r²SCAN+rVV10": 5.16, "rev-vdW-DF2": 4.84, "RPBE": 2.77}, "agreement": "The slab's 2 methods with dispersion agree on the sign, and span 0.32 eV, or 6% of r²SCAN+rVV10's value. RPBE, without dispersion, has the same sign as r²SCAN+rVV10.", "zero_point_term_to_add_eV": {"r²SCAN+rVV10": -0.02}}], "rate_constants": {"about": "log₁₀ of rates in s⁻¹ over one saddle at one site, by harmonic transition-state theory. Each takes its method's energies, and r²SCAN+rVV10's quantum vibrations of the atoms that the zero-point terms cover, with those under 50 cm⁻¹ raised to that. The spread is that of the methods with dispersion. It isn't the whole error, since tunnelling, other paths, anharmonic motion and the other atoms' entropy are left out. None is given where a barrier is too low for the theory, or from a molecule that the method binds by under 3kT. They haven't been checked against measurements, and aren't rates of growth or etching.", "tables": [{"of": "From the surface before the step over saddle 4. The products lie above this saddle, so the whole step can be far slower.", "rates": [{"celsius": 25, "log10_per_second": {"r²SCAN+rVV10": 9.3, "rev-vdW-DF2": 10.1, "RPBE": 8.9}, "spread_in_decades": 0.8}, {"celsius": 250, "log10_per_second": {"r²SCAN+rVV10": 10.7, "rev-vdW-DF2": 11.2, "RPBE": 10.5}, "spread_in_decades": 0.5}, {"celsius": 600, "log10_per_second": {"r²SCAN+rVV10": 11.5, "rev-vdW-DF2": 11.7, "RPBE": 11.3}, "spread_in_decades": 0.2}]}, {"of": "Backwards from the path's end over saddle 4.", "rates": [{"celsius": 25, "log10_per_second": {"r²SCAN+rVV10": 9.0, "rev-vdW-DF2": 9.2, "RPBE": 8.4}, "spread_in_decades": 0.2}, {"celsius": 250, "log10_per_second": {"r²SCAN+rVV10": 10.4, "rev-vdW-DF2": 10.5, "RPBE": 10.0}, "spread_in_decades": 0.1}, {"celsius": 600, "log10_per_second": {"r²SCAN+rVV10": 11.1, "rev-vdW-DF2": 11.2, "RPBE": 10.9}, "spread_in_decades": 0.1}]}]}, "notes": ["In the surface after the step the other adsorbed Cl atoms are in the lowest arrangement that was relaxed for this record, so the energies to the gas include their rearranging.", "A separate search found no form of the adsorbed product that lies more than 0.05 eV below the path's end in r²SCAN+rVV10.", "In rev-vdW-DF2 the atoms' moments differ much from r²SCAN+rVV10's in the surface before the step, the surface after the step, saddle 1, saddle 2, saddle 3, saddle 4 and the path's end.", "In RPBE the atoms' moments differ much from r²SCAN+rVV10's in the surface before the step, the surface after the step, saddle 1, saddle 2, saddle 3, saddle 4 and the path's end."], "states": {"about": "All of these are r²SCAN+rVV10's, unless a key names another method. An atom's number is its place in the cell, and a bonded neighbour is any atom within about 1.3 times the sum of the covalent radii, which at a saddle can be a mere contact. Energies count from the surface before the step, with any arriving gas far away. An imaginary wavenumber is from DFT's curvature along a direction that the optimiser's model gave, so its size is a lower limit. Atoms' moments are Hirshfeld's. Where a molecule has no bound empty level, its LUMO is a state of its box. A d band's centre is taken from 10 eV below the Fermi level to 5 eV above. The dipole is the whole cell's, and is positive where its positive end is on top.", "in_order": [{"state": "the surface before the step", "is": "a minimum", "energy_eV": 0.0, "lengths_Å": {"Rh65–Cl68": 4.88, "Rh49–Cl68": 3.59, "Rh52–Cl68": 2.42, "Rh64–Cl68": 2.43}, "bonded_neighbours_Å": {"Rh49": "Cl71 2.46, 9 Rh at 2.63 to 2.71", "Rh52": "Cl68 2.42, 9 Rh at 2.62 to 2.72", "Rh64": "Cl68 2.43, 9 Rh at 2.61 to 2.72", "Rh65": "Cl66 2.30, Cl67 2.31, Rh57 2.50, Rh56 2.51, Rh53 2.82", "Cl68": "Rh52 2.42, Rh64 2.43, Rh63 2.47"}, "bader_charges_e": {"Rh49": 0.11, "Rh52": 0.12, "Rh64": 0.11, "Rh65": 0.38, "Cl68": -0.4}, "moments_muB": {"cell": 2.92, "Rh49": -0.14, "Rh52": -0.19, "Rh64": -0.15, "Rh65": -0.38, "Cl68": -0.01}, "work_function_eV": 5.3, "d_band_centres_from_the_fermi_level_eV": {"Rh49": -2.12, "Rh52": -2.15, "Rh64": -2.17, "Rh65": -1.61}, "cell's_moment_by_method_muB": {"r²SCAN+rVV10": 2.9, "rev-vdW-DF2": 0.0, "RPBE": 0.0}, "dipole_e_Å": -0.05}, {"state": "the path's start", "is": "a minimum", "energy_eV": 0.0, "lengths_Å": {"Rh65–Cl68": 4.88, "Rh49–Cl68": 3.59, "Rh52–Cl68": 2.42, "Rh64–Cl68": 2.43}}, {"state": "saddle 1", "is": "a saddle", "energy_eV": 0.16, "lengths_Å": {"Rh65–Cl68": 4.69, "Rh49–Cl68": 3.14, "Rh52–Cl68": 2.39, "Rh64–Cl68": 2.38}, "angles_deg": {"Rh49–Cl68–Rh65": 77, "Rh52–Cl68–Rh65": 58, "Rh64–Cl68–Rh65": 122}, "imaginary_wavenumber_per_cm": 63, "bonded_neighbours_Å": {"Rh49": "Cl71 2.55, 9 Rh at 2.63 to 2.70", "Rh52": "Cl68 2.39, 9 Rh at 2.65 to 2.72", "Rh64": "Cl68 2.38, 9 Rh at 2.63 to 2.70", "Rh65": "Cl67 2.30, Cl66 2.30, Rh57 2.48, Rh56 2.51, Rh53 2.84", "Cl68": "Rh64 2.38, Rh52 2.39"}, "bader_charges_e": {"Rh49": 0.12, "Rh52": 0.12, "Rh64": 0.12, "Rh65": 0.37, "Cl68": -0.41}, "moments_muB": {"cell": 2.84, "Rh49": -0.16, "Rh52": -0.15, "Rh64": -0.12, "Rh65": -0.43, "Cl68": -0.01}, "work_function_eV": 5.35, "dipole_e_Å": -0.08, "other_bonds_since_the_reactants": "Rh63–Cl69 formed, and Rh58–Cl69 and Rh63–Cl68 parted"}, {"state": "intermediate 1", "is": "a minimum", "energy_eV": 0.03, "lengths_Å": {"Rh65–Cl68": 4.71, "Rh49–Cl68": 3.13, "Rh52–Cl68": 2.4, "Rh64–Cl68": 2.37}, "other_bonds_since_the_reactants": "Rh51–Cl69 and Rh63–Cl69 formed, and Rh58–Cl69 and Rh63–Cl68 parted"}, {"state": "saddle 2", "is": "a saddle", "energy_eV": 0.1, "lengths_Å": {"Rh65–Cl68": 4.73, "Rh49–Cl68": 3.14, "Rh52–Cl68": 2.4, "Rh64–Cl68": 2.38}, "angles_deg": {"Rh49–Cl68–Rh65": 76, "Rh52–Cl68–Rh65": 57, "Rh64–Cl68–Rh65": 122}, "imaginary_wavenumber_per_cm": 58, "bonded_neighbours_Å": {"Rh49": "Cl71 2.52, 9 Rh at 2.63 to 2.70", "Rh52": "Cl68 2.40, 9 Rh at 2.65 to 2.73", "Rh64": "Cl68 2.38, 9 Rh at 2.63 to 2.70", "Rh65": "Cl66 2.29, Cl67 2.31, Rh57 2.46, Rh56 2.54, Rh53 2.81", "Cl68": "Rh64 2.38, Rh52 2.40"}, "bader_charges_e": {"Rh49": 0.12, "Rh52": 0.12, "Rh64": 0.12, "Rh65": 0.34, "Cl68": -0.42}, "moments_muB": {"cell": 3.94, "Rh49": -0.16, "Rh52": -0.11, "Rh64": -0.1, "Rh65": -0.18, "Cl68": 0.0}, "work_function_eV": 5.26, "dipole_e_Å": -0.03, "other_bonds_since_the_reactants": "Rh51–Cl69 and Rh63–Cl69 formed, and Rh58–Cl69 and Rh63–Cl68 parted"}, {"state": "intermediate 2", "is": "a minimum", "energy_eV": 0.04, "lengths_Å": {"Rh65–Cl68": 4.72, "Rh49–Cl68": 3.13, "Rh52–Cl68": 2.39, "Rh64–Cl68": 2.38}, "other_bonds_since_the_reactants": "Rh51–Cl69, Rh58–Cl67 and Rh63–Cl69 formed, and Rh53–Cl67, Rh58–Cl69 and Rh63–Cl68 parted"}, {"state": "saddle 3", "is": "a saddle", "energy_eV": 0.05, "lengths_Å": {"Rh65–Cl68": 4.61, "Rh49–Cl68": 2.92, "Rh52–Cl68": 2.38, "Rh64–Cl68": 2.39}, "angles_deg": {"Rh49–Cl68–Rh65": 77, "Rh52–Cl68–Rh65": 60, "Rh64–Cl68–Rh65": 125}, "imaginary_wavenumber_per_cm": 33, "bonded_neighbours_Å": {"Rh49": "9 Rh at 2.62 to 2.70, Cl71 2.81", "Rh52": "Cl68 2.38, 9 Rh at 2.65 to 2.72", "Rh64": "Cl68 2.39, 9 Rh at 2.63 to 2.70", "Rh65": "Cl67 2.29, Cl66 2.29, Rh57 2.45, Rh56 2.67, Rh53 2.70", "Cl68": "Rh52 2.38, Rh64 2.39"}, "bader_charges_e": {"Rh49": 0.11, "Rh52": 0.12, "Rh64": 0.12, "Rh65": 0.34, "Cl68": -0.42}, "moments_muB": {"cell": 4.37, "Rh49": -0.2, "Rh52": -0.12, "Rh64": -0.1, "Rh65": 0.03, "Cl68": -0.01}, "work_function_eV": 5.28, "dipole_e_Å": -0.04, "other_bonds_since_the_reactants": "Rh51–Cl69, Rh58–Cl67 and Rh63–Cl69 formed, and Rh53–Cl67, Rh58–Cl69 and Rh63–Cl68 parted"}, {"state": "intermediate 3", "is": "a minimum", "energy_eV": 0.02, "lengths_Å": {"Rh65–Cl68": 4.46, "Rh49–Cl68": 2.5, "Rh52–Cl68": 2.42, "Rh64–Cl68": 2.43}, "other_bonds_since_the_reactants": "Rh51–Cl69, Rh58–Cl67 and Rh63–Cl69 formed, and Rh49–Cl71, Rh53–Cl67, Rh58–Cl69 and Rh63–Cl68 parted"}, {"state": "saddle 4", "is": "a saddle", "energy_eV": 0.2, "lengths_Å": {"Rh65–Cl68": 2.87, "Rh49–Cl68": 2.69, "Rh52–Cl68": 2.39, "Rh64–Cl68": 3.73}, "angles_deg": {"Rh49–Cl68–Rh65": 122, "Rh52–Cl68–Rh65": 99, "Rh64–Cl68–Rh65": 145}, "imaginary_wavenumber_per_cm": 74, "bonded_neighbours_Å": {"Rh49": "9 Rh at 2.65 to 2.72, Cl68 2.69", "Rh52": "Cl68 2.39, 9 Rh at 2.64 to 2.70", "Rh64": "9 Rh at 2.61 to 2.69", "Rh65": "Cl66 2.30, Cl67 2.37, Rh57 2.46, Rh56 2.64, Rh53 2.71", "Cl68": "Rh52 2.39, Rh53 2.53, Rh49 2.69"}, "bader_charges_e": {"Rh49": 0.12, "Rh52": 0.11, "Rh64": 0.0, "Rh65": 0.4, "Cl68": -0.43}, "moments_muB": {"cell": 3.46, "Rh49": -0.21, "Rh52": -0.15, "Rh64": -0.27, "Rh65": -0.35, "Cl68": -0.03}, "work_function_eV": 5.29, "dipole_e_Å": -0.04, "other_bonds_since_the_reactants": "Rh51–Cl69, Rh53–Cl68, Rh58–Cl67 and Rh63–Cl69 formed, and Rh53–Cl67, Rh58–Cl69 and Rh63–Cl68 parted"}, {"state": "the path's end", "is": "a minimum", "energy_eV": 0.0, "lengths_Å": {"Rh65–Cl68": 2.36, "Rh49–Cl68": 3.36, "Rh52–Cl68": 2.38, "Rh64–Cl68": 3.95}, "bonded_neighbours_Å": {"Rh49": "Cl71 2.45, 9 Rh at 2.65 to 2.70", "Rh52": "Cl68 2.38, 9 Rh at 2.65 to 2.72", "Rh64": "9 Rh at 2.60 to 2.69", "Rh65": "Cl68 2.36, Cl66 2.36, Cl67 2.49, Rh56 2.51, Rh53 2.66, Rh57 2.67", "Cl68": "Rh65 2.36, Rh52 2.38"}, "bader_charges_e": {"Rh49": 0.11, "Rh52": 0.12, "Rh64": 0.0, "Rh65": 0.46, "Cl68": -0.43}, "moments_muB": {"cell": 3.08, "Rh49": -0.15, "Rh52": -0.1, "Rh64": -0.28, "Rh65": -0.69, "Cl68": -0.04}, "work_function_eV": 5.35, "dipole_e_Å": -0.08, "other_bonds_since_the_reactants": "Rh51–Cl69, Rh58–Cl67 and Rh63–Cl69 formed, and Rh53–Cl67, Rh58–Cl69 and Rh63–Cl68 parted"}, {"state": "the surface after the step", "is": "a minimum", "bonded_neighbours_Å": {"Rh49": "9 Rh at 2.65 to 2.69", "Rh52": "Cl71 2.44, 9 Rh at 2.61 to 2.75", "Rh64": "Cl71 2.44, 9 Rh at 2.61 to 2.75"}, "bader_charges_e": {"Rh49": 0.0, "Rh52": 0.08, "Rh64": 0.08}, "moments_muB": {"cell": 2.98, "Rh49": -0.46, "Rh52": -0.22, "Rh64": -0.22}, "work_function_eV": 5.16, "cell's_moment_by_method_muB": {"r²SCAN+rVV10": 3.0, "rev-vdW-DF2": 0.0, "RPBE": 0.0}, "dipole_e_Å": 0.03}, {"state": "the leaving gas", "is": "a molecule of RhCl₃", "lengths_Å": {"Rh65–Cl68": 2.18}, "bonded_neighbours_Å": {"Rh65": "Cl68 2.18, Cl66 2.18, Cl67 2.18", "Cl68": "Rh65 2.18"}, "bader_charges_e": {"Rh65": 0.96, "Cl68": -0.28}, "moments_muB": {"molecule": 2.0, "Rh65": 1.26, "Cl66": 0.29, "Cl67": 0.29, "Cl68": 0.17}, "homo_lumo_gap_eV": {"r²SCAN+rVV10": 0.91}}]}, "structures": {"about": "Positions in Å of the reacting groups and the atoms that hold them, with the vacuum along +z. The minima and saddles are r²SCAN+rVV10's. The slab is periodic in its plane, so two bonded atoms may be printed a cell apart.", "the path's start": "Rh49 -0.02 6.21 12.51; Rh52 1.35 3.87 12.51; Rh53 2.66 6.18 12.60; Rh56 4.00 3.84 12.52; Rh57 5.36 6.17 12.47; Rh58 4.03 8.52 12.52; Rh60 6.70 3.88 12.55; Rh63 5.37 10.83 12.49; Rh64 -1.36 3.87 12.50; Rh65 4.41 5.20 14.57; Cl66 6.45 4.18 14.88; Cl67 2.37 6.21 14.96; Cl68 -0.01 3.14 14.38", "saddle 1": "Rh49 -0.01 6.21 12.50; Rh52 1.33 3.87 12.54; Rh53 2.67 6.19 12.59; Rh56 3.99 3.84 12.53; Rh57 5.36 6.21 12.49; Rh58 4.02 8.50 12.48; Rh60 6.70 3.88 12.55; Rh63 5.34 10.79 12.50; Rh64 -1.34 3.86 12.53; Rh65 4.45 5.22 14.58; Cl66 6.45 4.14 14.90; Cl67 2.54 6.44 14.96; Cl68 -0.02 3.79 14.50", "saddle 2": "Rh49 -0.01 6.21 12.50; Rh52 1.33 3.89 12.54; Rh53 2.69 6.16 12.57; Rh56 4.00 3.85 12.53; Rh57 5.37 6.21 12.47; Rh58 4.01 8.49 12.50; Rh60 6.70 3.88 12.56; Rh63 5.33 10.80 12.50; Rh64 -1.34 3.86 12.53; Rh65 4.46 5.30 14.57; Cl66 6.36 4.07 14.90; Cl67 3.03 7.10 14.77; Cl68 -0.03 3.80 14.51", "saddle 3": "Rh49 0.01 6.19 12.49; Rh52 1.33 3.89 12.54; Rh53 2.70 6.15 12.51; Rh56 3.99 3.89 12.53; Rh57 5.37 6.19 12.44; Rh58 4.00 8.47 12.56; Rh60 6.68 3.88 12.57; Rh63 5.33 10.80 12.50; Rh64 -1.35 3.86 12.54; Rh65 4.35 5.56 14.57; Cl66 6.03 4.03 14.86; Cl67 3.74 7.75 14.83; Cl68 -0.01 4.07 14.50", "saddle 4": "Rh49 -0.01 6.18 12.50; Rh52 1.32 3.86 12.51; Rh53 2.71 6.17 12.51; Rh56 4.02 3.88 12.52; Rh57 5.38 6.20 12.44; Rh58 4.02 8.48 12.57; Rh60 6.69 3.89 12.58; Rh63 5.33 10.85 12.52; Rh64 -1.36 3.85 12.48; Rh65 4.34 5.51 14.57; Cl66 6.14 4.11 14.87; Cl67 3.95 7.83 14.86; Cl68 1.49 5.17 14.49", "the path's end": "Rh49 0.00 6.19 12.51; Rh52 1.33 3.90 12.57; Rh53 2.70 6.18 12.47; Rh56 4.02 3.85 12.47; Rh57 5.34 6.18 12.47; Rh58 4.02 8.47 12.59; Rh60 6.70 3.90 12.57; Rh63 5.34 10.84 12.52; Rh64 -1.34 3.85 12.48; Rh65 4.02 5.22 14.57; Cl66 6.26 4.53 14.82; Cl67 4.01 7.69 14.84; Cl68 1.77 4.51 14.83"}, "notes_on_the_results": {"doubts": ["In r²SCAN+rVV10 this slab is slightly lower with weak magnetic moments, which are probably an artefact of the functional.", "The program warned of the electronic state or energy of intermediate 2 (unconfirmed state).", "The program warned of the electronic state or energy of saddle 3 (unconfirmed state).", "The program warned of the electronic state or energy of saddle 4 (unconfirmed state)."]}, "run_times": ["search for an adatom's site with the learned potential PET-MAD and D3(BJ), 2 runs (71 atoms): 737 to 757 s each on 16 vCPUs (AMD EPYC).", "r²SCAN+rVV10 relaxation, with the learned potential PET-MAD choosing the steps, 13 runs (67 to 71 atoms): 180 to 1,679 s each on 16 vCPUs (AMD EPYC, AMD EPYC 9755, Intel Xeon, Intel Xeon 6975P-C).", "r²SCAN+rVV10 single point, with a search for lower electronic states, 23 runs (67 to 71 atoms): 368 to 3,091 s each on 16 vCPUs (AMD EPYC, AMD EPYC 9755, Intel Xeon, Intel Xeon 6975P-C).", "r²SCAN+rVV10 relaxations of a molecule in the DFT code, from several shapes and spins (4 atoms): 1,872 s on 8 vCPUs (Intel Xeon).", "starts for a second search with the learned potential PET-MAD and D3(BJ), 2 runs (71 atoms): 204 to 217 s each on 8 vCPUs (AMD EPYC).", "searches for saddles and their ends with a learned potential, and not DFT, 7 runs (71 atoms): 17 to 50 s each on one shared H100.", "single points on a second search's paths with the learned potential PET-MAD and D3(BJ), 2 runs (71 atoms): 36 to 37 s each on 4 vCPUs (AMD EPYC).", "search for the step's paths with the learned potential PET-MAD and D3(BJ), 2 runs (71 atoms): 910 to 1,764 s each on 16 vCPUs (AMD EPYC, Intel Xeon).", "r²SCAN+rVV10 search for saddles and their ends in the DFT code, with the learned potential PET-MAD choosing the steps, 2 runs (71 atoms): 12,186 to 14,116 s each on 16 vCPUs (AMD EPYC, Intel Xeon 6975P-C).", "relaxations with the learned potential PET-MAD and D3(BJ) (67 atoms): 260 s on 8 vCPUs (Intel Xeon).", "r²SCAN+rVV10 relaxation of a molecule in the DFT code, with the learned potential PET-MAD choosing the steps, 2 runs (4 atoms): 109 to 288 s each on 8 vCPUs (AMD EPYC, AMD EPYC 9755).", "r²SCAN+rVV10 single point of a molecule in the DFT code, with a search for lower electronic states, 2 runs (4 atoms): 49 to 174 s each on 8 vCPUs (AMD EPYC, AMD EPYC 9755).", "rev-vdW-DF2 single point of a molecule in the DFT code, with a search for lower electronic states (4 atoms): 55 s on 8 vCPUs (AMD EPYC 9755).", "RPBE single point of a molecule in the DFT code, with a search for lower electronic states (4 atoms): 23 s on 8 vCPUs (AMD EPYC 9755).", "rev-vdW-DF2 single point, with a search for lower electronic states, 2 runs (71 atoms): 167 to 825 s each on 16 vCPUs (AMD EPYC, Intel Xeon).", "RPBE single point, with a search for lower electronic states, 2 runs (71 atoms): 269 to 284 s each on 16 vCPUs (Intel Xeon).", "rev-vdW-DF2 single points on 3 structures in the DFT code, with a search for lower electronic states (71 atoms): 877 s on 16 vCPUs (Intel Xeon).", "RPBE single points on 3 structures in the DFT code, with a search for lower electronic states (71 atoms): 1,027 s on 16 vCPUs (Intel Xeon).", "r²SCAN+rVV10 force constants by finite differences in the DFT code, 7 runs (67 to 71 atoms): 1,606 to 5,123 s each on 16 vCPUs (AMD EPYC, AMD EPYC 9755, Intel Xeon, Intel Xeon 6975P-C).", "r²SCAN+rVV10 force constants by finite differences in the DFT code (4 atoms): 317 s on 8 vCPUs (AMD EPYC 9755).", "relaxations with a learned potential, and not DFT (71 atoms): 1 s on one shared H100.", "r²SCAN+rVV10 rough relaxation of a proposed saddle across its mode in the DFT code, with the learned potential PET-MAD choosing the steps, 4 runs (71 atoms): 947 to 2,573 s each on 16 vCPUs (AMD EPYC 9755, Intel Xeon Platinum 8259CL).", "r²SCAN+rVV10 rough relaxation of a proposed minimum in the DFT code, with the learned potential PET-MAD choosing the steps, 3 runs (71 atoms): 964 to 1,721 s each on 16 vCPUs (AMD EPYC 9755, Intel Xeon Platinum 8488C).", "rev-vdW-DF2 single points on 6 structures in the DFT code, with a search for lower electronic states (71 atoms): 1,856 s on 16 vCPUs (Intel Xeon 6975P-C).", "RPBE single points on 6 structures in the DFT code, with a search for lower electronic states (71 atoms): 2,339 s on 16 vCPUs (AMD EPYC 9755)."]}